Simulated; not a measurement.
{"formula": "NaIr3B2", "space_group": "P6/mmm", "property": "orbital make-up of the electronic states", "method": {"name": "r²SCAN, with Löwdin's projections of the states", "program": "our DFT code", "known_error": "In our tests on 61 crystals, our DFT code and VASP agreed within 0.05 eV on a centre and 1 point on a share nine times in ten, but another choice of orbitals often changes a share by 10 to 60% of itself, and typically moves a centre by 0.1 eV, or by 0.3 for an early metal's d and 0.7 for a metal's p."}, "notes": ["Our DFT code projects the states on free atoms' orbitals, made orthogonal by Löwdin's method, and our own script averages over energy, so counts and shares are approximate.", "A shell's centre is the mean energy of the middle 80% of its filled states, over all its element's atoms, and its marks are the means around their 10% and 90% points. Its count includes its share of the bonds, so a formally empty shell has one too.", "Energies are from the Fermi level, and states are counted down to −12 eV, or −17 for B 2p. A shell may have gaps between its marks, so its centre is a mean and needn't be a level. Weight in a distant band can pull a mark far out, and the centre too.", "Densities of states are of both spins, and are converged to about 5%, except beside narrow peaks and in dips. Those at the Fermi level are averaged over about 0.1 eV, so beside a steep edge they take in its tail.", "The rest of the states lies in shells that aren't named, such as most elements' outer s, or in no orbital, as between the atoms. Most metals' empty p shells aren't projected on, so their neighbours' counts and shares take in part of that weight.", "These states are calculated without spin–orbit coupling, which would split Ir 5d."], "values": {"filled_shells": {"Ir 5d": {"electrons_per_atom": 7.9, "centre_eV": -2.99, "lower_mark_eV": -6.6, "upper_mark_eV": -0.7}, "B 2p": {"electrons_per_atom": 2.5, "centre_eV": -4.74, "lower_mark_eV": -7.7, "upper_mark_eV": -1.4}}, "states_at_the_fermi_level_per_eV_per_atom": 0.36, "mean_states_per_eV_per_atom_in_ranges_from_the_fermi_level": {"−1.5 to 0 eV": 0.89, "−0.3 to 0 eV": 0.41, "0 to 0.3 eV": 0.27, "0 to 1.5 eV": 0.17}, "shares_at_the_fermi_level_percent": {"Ir 5d": 82, "B 2p": 11, "the rest": 7}, "states_at_the_fermi_level_per_eV_per_atom_of_its_element": {"Ir 5d": 0.59, "B 2p": 0.12}}, "structure": {"cell": {"a": 5.628, "c": 2.845}, "sites": [["Na", "1a", 0, 0, 0], ["Ir", "3g", 0.5, 0, 0.5], ["B", "2c", "1/3", "2/3", 0]], "relaxed_in": "r²SCAN", "starting_structure": "a calculated one, made by putting other elements into a structure from the Materials Project or the Crystallography Open Database and relaxing it with the learned potential PET-OMat"}, "ground_state": {"method": "r²SCAN", "program": "our DFT code", "energy_above_hull_meV_per_atom": 14, "magnetic_order": "none"}, "notes_on_the_results": {"notes": ["Within 1.5 eV of the Fermi level the density of states, per eV and atom and averaged over about 0.1 eV, is highest (1.34) at −1.20 eV. It stays above half of that from −2.12 to −0.43 eV, which reaches beyond those 1.5 eV. Within 1.5 eV of the Fermi level it is lowest (0.13) at +1.15 eV."]}, "run_times": {"this_property": ["Our DFT code, r²SCAN single point with density of states (6 atoms, 588 k-points, 4,508-point k-mesh for the density of states): 11 s on 4 vCPUs (AMD EPYC)."]}}